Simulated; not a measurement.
{"material": "amorphous Zr₀.₆Ba₀.₄O₁.₆ on 4H-SiC", "family": "amorphous insulators on GaN and silicon carbide", "design": {"channel": "4H-SiC", "host": "Zr", "guest": "Ba", "share": 0.4, "nitrogen": 0}, "what": "one cell of amorphous Zr₀.₆Ba₀.₄O₁.₆", "formula": "Ba15Zr22O59", "method": "Quenched from the melt with the learned potential PET-MAD, which also gave the vibrations, and relaxed with its cell in r²SCAN (our DFT code). The gap with vibrations is from one snapshot, so its difference from the gap at rest is noisy. A gap is at Γ. It passes over one filled level for every 20 anions, and up to as many empty ones that are spread over fewer than ten atoms. The optical permittivity is from r²SCAN in VASP.", "check_against_measurements": {"summary": "Barriers for holes were compared with 18 photoemission values from three groups, mostly of simple oxides on GaN. A change of insulator within one group's values was 0.63 eV off, against 1.03 eV for predicting no change, but among the metal oxides alone it was hardly better than predicting no change. Barriers for electrons failed the same check (1.6 eV off, no better than no change), and oxynitrides, the interface's own dipole and the other properties are unchecked.", "properties": {"barrier for holes": {"bar": "missed, with an error in a change of 0.63 eV, where 0.5 was allowed and predicting no change gives 1.03", "least_change_taken_as_resolved": "0.65 eV"}}, "failed": {"barrier for electrons": "an error in a change of 1.63 eV, against a bar of 0.50 and 1.60 for predicting no change"}}, "known_limit": "Against 12 measured cases on GaN and SiC, ten of this method's conduction edges were within about 0.8 eV, as often high as low. MgO's was about 3 eV too low, and that of an oxide of Al and Ti 1.5 eV too high. So a change in the barrier for electrons between insulators was no better than predicting none.", "caveats": ["By our own rule, a cell is partly crystallised if its cations' strongest Bragg peak is over half a perfect crystal's. Glassy ones have 0.15 to 0.4 of it, and some lie between.", "The hybrid's gaps of these glasses can miss those of real films by about 2 eV either way. Silica's is 9.9 eV against a measured 8.9 (Afanas'ev and Stesmans, 2000), and MgO's barriers on GaN are 2.3 eV for holes and 0.1 for electrons, against a measured 1.2 and 2.8 (Supardan and colleagues, 2019)."], "quench_ps": 13.8, "partly_crystallised": false, "density_g_cm3": 5.033, "optical_permittivity_zz": 3.781, "gap_ev": {"r2scan": 3.878, "hse06": 4.859, "dielectric_dependent_pbe0": 5.732, "dielectric_dependent_pbe0_with_vibrations": 5.525}, "cations": {"Ba": {"anions_around": 6.133, "median_bond_angstrom": 2.727}, "Zr": {"anions_around": 5.5, "median_bond_angstrom": 2.086}}, "largest_force_left_ev_angstrom": 0.042, "structure_from_learned_potential": {"lattice_angstrom": [[11.85, 0.0, 0.0], [0.0, 11.85, 0.0], [0.0, 0.0, 11.85]], "sites_fractional": [["O", 0.798, 0.711, 0.5397], ["Zr", 0.0858, 0.2871, 0.2575], ["Zr", 0.5593, 0.5533, 0.8385], ["O", 0.0188, 0.4483, 0.6251], ["Zr", 0.9026, 0.7695, 0.4091], ["Zr", 0.5629, 0.0126, 0.1674], ["O", 0.0168, 0.0196, 0.0132], ["O", 0.7263, 0.0479, 0.1826], ["O", 0.5767, 0.7797, 0.4864], ["O", 0.5527, 0.8794, 0.7413], ["Ba", 0.7202, 0.0821, 0.4107], ["O", 0.7755, 0.6742, 0.2819], ["Zr", 0.0504, 0.0344, 0.4207], ["O", 0.9513, 0.2203, 0.1815], ["Zr", 0.4218, 0.7577, 0.1839], ["Ba", 0.1546, 0.7336, 0.5866], ["Ba", 0.1652, 0.9134, 0.1563], ["O", 0.6135, 0.5777, 0.0076], ["Zr", 0.5519, 0.5166, 0.1528], ["O", 0.358, 0.8197, 0.5945], ["Zr", 0.64, 0.7884, 0.3295], ["Ba", 0.9074, 0.2664, 0.6149], ["O", 0.2141, 0.9749, 0.4496], ["O", 0.3705, 0.6002, 0.1078], ["O", 0.4384, 0.0521, 0.5259], ["O", 0.9166, 0.0779, 0.5176], ["O", 0.7922, 0.4596, 0.5872], ["O", 0.2339, 0.5261, 0.9359], ["Zr", 0.8907, 0.0703, 0.124], ["O", 0.2647, 0.2393, 0.3036], ["Ba", 0.0749, 0.4467, 0.8292], ["O", 0.9943, 0.0087, 0.2681], ["O", 0.8984, 0.5894, 0.0438], ["O", 0.3736, 0.0514, 0.1307], ["O", 0.4344, 0.3877, 0.1725], ["O", 0.4765, 0.4913, 0.6961], ["O", 0.3293, 0.9713, 0.84], ["O", 0.5251, 0.16, 0.2552], ["Zr", 0.4032, 0.3447, 0.7702], ["Zr", 0.6772, 0.7974, 0.6384], ["Ba", 0.4471, 0.6041, 0.4985], ["Ba", 0.6091, 0.0984, 0.7215], ["O", 0.5358, 0.6423, 0.2721], ["O", 0.1386, 0.7325, 0.0448], ["O", 0.9966, 0.7533, 0.2608], ["Zr", 0.8772, 0.7145, 0.1446], ["O", 0.4178, 0.1807, 0.8274], ["Zr", 0.3781, 0.2174, 0.1875], ["Zr", 0.9094, 0.5802, 0.6109], ["O", 0.0775, 0.2005, 0.4149], ["O", 0.0289, 0.9836, 0.7543], ["O", 0.2513, 0.3317, 0.71], ["O", 0.6675, 0.4212, 0.8033], ["O", 0.3184, 0.7975, 0.3055], ["O", 0.5842, 0.8309, 0.1529], ["Zr", 0.8854, 0.9628, 0.6498], ["Ba", 0.15, 0.5948, 0.2671], ["O", 0.6819, 0.4265, 0.1829], ["O", 0.5799, 0.438, 0.4711], ["O", 0.2445, 0.579, 0.4613], ["Ba", 0.1776, 0.3937, 0.5099], ["O", 0.7752, 0.8789, 0.359], ["O", 0.698, 0.2441, 0.5647], ["O", 0.8126, 0.8411, 0.7485], ["Zr", 0.6363, 0.3936, 0.623], ["O", 0.3294, 0.2419, 0.0247], ["Ba", 0.7878, 0.3987, 0.9998], ["Zr", 0.2756, 0.6917, 0.9607], ["O", 0.8348, 0.0965, 0.7475], ["O", 0.232, 0.7563, 0.8068], ["O", 0.0407, 0.2302, 0.811], ["O", 0.9876, 0.6407, 0.7414], ["O", 0.4427, 0.6988, 0.8631], ["Zr", 0.3147, 0.4259, 0.0442], ["O", 0.4997, 0.2791, 0.6498], ["Ba", 0.2202, 0.1058, 0.6997], ["O", 0.8465, 0.8505, 0.0584], ["Zr", 0.3808, 0.9212, 0.4526], ["O", 0.4417, 0.43, 0.9187], ["O", 0.9902, 0.8757, 0.5103], ["O", 0.513, 0.9257, 0.3223], ["O", 0.9868, 0.6293, 0.466], ["Zr", 0.3951, 0.0771, 0.9558], ["Ba", 0.6593, 0.8181, 0.9372], ["Zr", 0.9566, 0.1045, 0.8698], ["Ba", 0.7946, 0.4624, 0.3588], ["O", 0.8409, 0.1582, 0.9856], ["Ba", 0.4619, 0.2529, 0.448], ["O", 0.5502, 0.0271, 0.9907], ["O", 0.3537, 0.8254, 0.0497], ["O", 0.7227, 0.9575, 0.5851], ["O", 0.6491, 0.6639, 0.7459], ["Ba", 0.9992, 0.7958, 0.8843], ["O", 0.1794, 0.3884, 0.1418], ["Zr", 0.3907, 0.829, 0.7637], ["O", 0.0259, 0.4179, 0.328]]}, "structure_after_r2scan": {"lattice_angstrom": [[11.693, 0.031, 0.215], [0.031, 12.273, -0.183], [0.215, -0.183, 11.526]], "sites_fractional": [["O", 0.7966, 0.7159, 0.5345], ["Zr", 0.0887, 0.2866, 0.2816], ["Zr", 0.5562, 0.5551, 0.8283], ["O", 0.0184, 0.465, 0.6452], ["Zr", 0.9032, 0.7702, 0.3978], ["Zr", 0.5581, 0.0205, 0.1706], ["O", 0.0046, 0.0299, 0.0114], ["O", 0.7307, 0.0433, 0.1715], ["O", 0.5708, 0.7912, 0.4747], ["O", 0.5474, 0.875, 0.7532], ["Ba", 0.7209, 0.0831, 0.4088], ["O", 0.7939, 0.6786, 0.2729], ["Zr", 0.0596, 0.0354, 0.4256], ["O", 0.9366, 0.2379, 0.2168], ["Zr", 0.4153, 0.746, 0.1731], ["Ba", 0.1559, 0.7514, 0.5795], ["Ba", 0.147, 0.9011, 0.1465], ["O", 0.6053, 0.5868, 0.9991], ["Zr", 0.5384, 0.5138, 0.1395], ["O", 0.3605, 0.8246, 0.605], ["Zr", 0.6447, 0.7935, 0.3134], ["Ba", 0.925, 0.2768, 0.5992], ["O", 0.2239, 0.9729, 0.4604], ["O", 0.3498, 0.5891, 0.1065], ["O", 0.4378, 0.0482, 0.5492], ["O", 0.9139, 0.0808, 0.5141], ["O", 0.7997, 0.4705, 0.5584], ["O", 0.2328, 0.5021, 0.9183], ["Zr", 0.8927, 0.0988, 0.133], ["O", 0.2708, 0.2543, 0.3222], ["Ba", 0.0271, 0.4838, 0.8669], ["O", 0.0094, 0.0284, 0.2649], ["O", 0.9044, 0.5252, 0.073], ["O", 0.3715, 0.057, 0.1428], ["O", 0.4209, 0.3897, 0.1747], ["O", 0.4707, 0.4784, 0.6968], ["O", 0.3167, 0.964, 0.8573], ["O", 0.5299, 0.1698, 0.254], ["Zr", 0.4175, 0.3313, 0.7726], ["Zr", 0.6762, 0.8044, 0.6335], ["Ba", 0.4616, 0.6072, 0.5047], ["Ba", 0.609, 0.0843, 0.7425], ["O", 0.5362, 0.6434, 0.2575], ["O", 0.0959, 0.6901, 0.0298], ["O", 0.0151, 0.7549, 0.2553], ["Zr", 0.9173, 0.677, 0.1258], ["O", 0.4103, 0.1707, 0.828], ["Zr", 0.3806, 0.2264, 0.1967], ["Zr", 0.9108, 0.587, 0.6048], ["O", 0.0887, 0.1961, 0.4373], ["O", 0.029, 0.0032, 0.744], ["O", 0.3005, 0.2921, 0.6612], ["O", 0.6838, 0.4446, 0.7883], ["O", 0.3387, 0.8056, 0.3102], ["O", 0.564, 0.8373, 0.151], ["Zr", 0.8816, 0.975, 0.6453], ["Ba", 0.1537, 0.5836, 0.2855], ["O", 0.6627, 0.4211, 0.1701], ["O", 0.5694, 0.4305, 0.468], ["O", 0.2566, 0.5934, 0.4694], ["Ba", 0.1912, 0.4139, 0.5351], ["O", 0.7782, 0.8792, 0.3507], ["O", 0.7197, 0.2603, 0.5314], ["O", 0.8062, 0.8547, 0.7461], ["Zr", 0.6518, 0.3954, 0.6082], ["O", 0.3217, 0.2389, 0.0318], ["Ba", 0.7653, 0.3786, 0.9834], ["Zr", 0.2567, 0.6669, 0.9541], ["O", 0.8308, 0.1083, 0.7498], ["O", 0.2205, 0.7479, 0.8092], ["O", 0.0266, 0.2571, 0.8168], ["O", 0.9602, 0.6571, 0.7482], ["O", 0.4277, 0.6872, 0.8638], ["Zr", 0.3034, 0.4147, 0.0444], ["O", 0.5458, 0.2724, 0.6788], ["Ba", 0.2429, 0.0919, 0.6808], ["O", 0.8538, 0.7806, 0.0269], ["Zr", 0.4, 0.9186, 0.4596], ["O", 0.4539, 0.4192, 0.93], ["O", 0.9871, 0.8835, 0.5036], ["O", 0.5362, 0.9511, 0.3342], ["O", 0.9981, 0.6411, 0.4626], ["Zr", 0.3848, 0.0776, 0.9623], ["Ba", 0.6635, 0.8045, 0.938], ["Zr", 0.957, 0.1247, 0.8645], ["Ba", 0.8013, 0.4505, 0.3289], ["O", 0.8442, 0.1806, 0.9947], ["Ba", 0.4581, 0.2449, 0.4728], ["O", 0.5445, 0.0307, 0.9876], ["O", 0.3189, 0.8008, 0.0488], ["O", 0.7171, 0.9619, 0.584], ["O", 0.6308, 0.6679, 0.7262], ["Ba", 0.0033, 0.8222, 0.867], ["O", 0.1704, 0.3845, 0.1548], ["Zr", 0.3848, 0.8246, 0.778], ["O", 0.035, 0.4118, 0.3655]]}, "run_times": ["r²SCAN and HSE06 on the channel's crystal in our DFT code (8 atoms): 8 s on 16 vCPUs (Intel Xeon).", "melt, quench and vibrations of the glass with PET-MAD, 6 runs (96 atoms): 1,383 to 2,391 s each on 4 vCPUs (AMD EPYC).", "r²SCAN relaxation of the glass in our DFT code, 6 runs (96 atoms): 155 to 1,213 s each on 16 vCPUs (Intel Xeon).", "levels of the glass in our DFT code, once with HSE06 and twice with dielectric-dependent PBE0, 6 runs (96 atoms): 317 to 532 s each on 16 vCPUs (Intel Xeon).", "melt and quench of the insulator on the channel with PET-MAD, 10 runs (271 atoms): 1,001 to 1,258 s each on 16 vCPUs (Intel Xeon).", "r²SCAN relaxation of the stack in our DFT code, 10 runs (367 atoms): 200 to 498 s each on 16 vCPUs (Intel Xeon)."]}